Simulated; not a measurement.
{"formula": "TiSi2O6", "space_group": "Pbca", "property": "orbital make-up of the electronic states", "method": {"name": "r²SCAN, with Löwdin's projections of the states", "program": "our DFT code", "known_error": "In our tests on 61 crystals, our DFT code and VASP agreed within 0.05 eV on a centre and 1 point on a share nine times in ten, but another choice of orbitals often changes a share by 10 to 60% of itself, and typically moves a centre by 0.1 eV, or by 0.3 for an early metal's d and 0.7 for a metal's p."}, "notes": ["Our DFT code projects the states on free atoms' orbitals, made orthogonal by Löwdin's method, and our own script averages over energy, so counts and shares are approximate.", "A shell's centre is the mean energy of the middle 80% of its filled states, over all its element's atoms, and its marks are the means around their 10% and 90% points. Its count includes its share of the bonds, so a formally empty shell has one too.", "What a shell has below the lowest energy that is counted, as in the 2s bands of N, O and F, is left out, so its count can be short.", "Energies are from the valence-band top, and states are counted down to −12 eV. A shell may have gaps between its marks, so its centre is a mean and needn't be a level. Weight in a distant band can pull a mark far out, and the centre too.", "The shares of the highest filled and the lowest empty state are means over any states that are degenerate with them. Those within 0.3 eV can differ, since a flatter band nearby can outweigh that state.", "The rest of the states lies in shells that aren't named, such as most elements' outer s, or in no orbital, as between the atoms. Most metals' empty p shells aren't projected on, so their neighbours' counts and shares take in part of that weight.", "The remaining notes are on the crystal's structure and ground state.", "In a wide-gap oxide of Ti, V, Nb, Ta, Mo or W, the gap in r²SCAN is typically 0 to 15% below the measured edge of absorption, by our tests."], "caution": "The crystal's structure or ground state is in some doubt; see the notes after the results.", "structure": {"cell": {"a": 4.831, "b": 18.908, "c": 11.119}, "sites": [["Ti", "8c", 0.0188, 0.1257, 0.0108], ["Si", "8c", 0.1526, 0.7401, 0.8309], ["Si", "8c", 0.2815, 0.5074, 0.6705], ["O", "8c", 0.1071, 0.5124, 0.7954], ["O", "8c", 0.1912, 0.6839, 0.3964], ["O", "8c", 0.2023, 0.5724, 0.5829], ["O", "8c", 0.1707, 0.2331, 0.7071], ["O", "8c", 0.2442, 0.6779, 0.9221], ["O", "8c", 0.2181, 0.0672, 0.1051]], "relaxed_in": "r²SCAN", "starting_structure": "a calculated one from the Materials Project"}, "values": {"filled_shells": {"Ti 3d": {"electrons_per_atom": 2.0, "centre_eV": -2.93, "lower_mark_eV": -4.8, "upper_mark_eV": -1.1}, "Si 3p": {"electrons_per_atom": 0.9, "centre_eV": -4.14, "lower_mark_eV": -6.2, "upper_mark_eV": -1.9}, "O 2p": {"electrons_per_atom": 5.1, "centre_eV": -2.39, "lower_mark_eV": -5.5, "upper_mark_eV": -0.5}}, "shares_within_0.3_eV_of_the_valence_band_top_percent": {"O 2p": 98, "Ti 3d": 1, "the rest": 1}, "shares_within_0.3_eV_of_the_conduction_band_bottom_percent": {"Ti 3d": 78, "O 2p": 15, "Si 3p": 3, "the rest": 4}, "shares_of_the_highest_filled_state_percent": {"O 2p": 99, "the rest": 1}, "shares_of_the_lowest_empty_state_percent": {"Ti 3d": 78, "O 2p": 12, "Si 3p": 6, "the rest": 4}}, "ground_state": {"method": "r²SCAN", "program": "our DFT code", "energy_above_hull_meV_per_atom": 57, "magnetic_order": "none"}, "notes_on_the_results": {"notes": ["The remaining notes are on the crystal's structure and ground state.", "The crystal's relaxation moved far from the starting structure.", "Another structure of this formula, one from the Materials Project in space group C2/c, lies 33 meV per atom below the crystal."]}, "run_times": {"this_property": ["Our DFT code, r²SCAN single point with density of states (72 atoms, 45 k-points, 180-point k-mesh for the density of states): 2.7 min on 16 vCPUs (AMD EPYC)."]}}